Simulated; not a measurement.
{"formula": "FeNiIr2", "space_group": "I-4m2", "property": "magnetocrystalline anisotropy and orbital moments", "method": {"name": "r²SCAN with spin–orbit coupling, in the projected form, by second variation, summed by tetrahedra", "program": "dft", "known_error": "On 20 ferromagnetic metals in our tests, given their measured structures and orders, it had the measured easy direction for 16 and the anisotropy constant within a factor of two for 10, but another order can reverse its sign. r²SCAN has no unique form for spins that can tilt. On 60 random magnets with small cells, in the DFT code but with smearing, older PAW data and coarser k-meshes, the spin–orbit part in its multicollinear form, which we trust less, differed from the projected form's by a median of 21%, and had the other sign for 6. In the projected form, second variation came within 10% of self-consistent runs for 56 of the 58 of those that had both."}, "notes": ["The anisotropy field is 2K/M, the magnetic hardness is √(K/μ₀M²), and the bound on the energy product is for a coercivity as large as that field.", "With so heavy an element, second variation can be a third off a self-consistent result.", "The anisotropy is for 0 K, and includes the dipolar energy. We haven't tested the orbital moments against measurements.", "An element's sites are numbered as they come in the structure.", "The remaining notes are on the crystal's structure and ground state.", "r²SCAN puts the magnetic metals Cr, Fe and Co too low in energy beside many of their compounds, so one that has been made can seem unstable, most of all where that element is among its competing phases.", "r²SCAN can give a metal moments that are too large, or that the real one lacks, and can choose the wrong order."], "structure": {"cell": {"a": 3.7, "c": 7.529}, "sites": [["Fe", "2a", 0, 0, 0], ["Ni", "2c", 0, 0.5, 0.25], ["Ir", "2b", 0, 0, 0.5], ["Ir", "2d", 0, 0.5, 0.75]], "relaxed_in": "r²SCAN", "starting_structure": "a calculated one from the Alexandria database"}, "values": {"anisotropy_constant_MJ_per_m3": 3.89, "anisotropy_energy_meV_per_magnetic_atom": 0.62, "easy_axis": "c", "direction_is_clear_of_the_k_point_error": true, "anisotropy_field_T": 11, "magnetic_hardness_parameter": 2.44, "bound_on_the_energy_product_kJ_per_m3": 163, "spin_magnetisation_T": 0.9, "orbital_moments_μB": {"spins along c": {"Fe": 0.095, "Ni": 0.016, "Ir1": 0.029, "Ir2": -0.01}, "spins along a": {"Fe": 0.096, "Ni": 0.018, "Ir1": 0.016, "Ir2": -0.034}}}, "ground_state": {"method": "r²SCAN", "program": "dft", "energy_above_hull_meV_per_atom": 52, "magnetic_order": "ferromagnetic"}, "notes_on_the_results": {"notes": ["Spin–orbit coupling is added to the collinear state by second variation. In r²SCAN the spin moments within atomic spheres are Fe 3.15, Ni 0.62, Ir1 0.23, Ir2 0.17 μB. The magnetic atoms are taken to be those of Fe and Ni.", "The easy axis is c. Spins at right angles to it, along a, cost 0.62 meV per magnetic atom more, so K = 3.89 MJ/m³, to within about 0.50 from the k-points and how they are summed.", "In meV per magnetic atom, the energy along a less that along c is made of +0.47 from spin–orbit coupling in second variation with smearing, +0.16 from removing the smearing and +0.00 from the dipolar fields between the atoms (without a sample's shape). Half the change in each element's spin–orbit energy is Fe +0.06, Ni −0.03, Ir −0.17. That splits what two elements cause together equally between them, and would add up to the first part if second order were exact. Here the shares add up to −0.14, which is far from it, so they are at best a rough guide to which element causes the anisotropy.", "Orbital moments are means over a site's atoms, projected on orthogonalised (Löwdin) atomic orbitals, in second variation, and positive where parallel to the atom's spin.", "The dipolar part is summed over the spin density of the run without spin–orbit coupling. It leaves out each atom's field on itself, taking an atom to be all the points that lie nearest to it.", "In its projected form, r²SCAN sees the spin density only along the direction that is being tested, so a tilt of the spins away from that direction has no exchange field.", "By the DFT code's own check, second variation's spin–orbit part may be off even in sign, through terms of higher order in the coupling or too coarse a k-mesh.", "The finest k-mesh has 23,328 points. The directions' energies are summed on it by tetrahedra, which have no smearing but converge more slowly with the k-mesh. The density, the spin and orbital moments and the elements' shares have a Gaussian smearing of 0.1 eV. The PAW data and the cutoff, of 627 eV, are the defaults of the DFT code."]}, "run_times": {"this_property": ["r²SCAN single point (4 atoms, 864 k-points, spin-polarised): 38 s on 4 vCPUs (Intel Xeon).", "NumPy and SciPy, dipolar sum over the spin density: 2 s on 4 vCPUs (Intel Xeon).", "r²SCAN single point with force-theorem magnetic anisotropy, continued from the converged state, 2 runs (4 atoms, 864 k-points, spin-polarised): 4.8 min (6,912-point k-mesh for the non-self-consistent bands) and 11 min (23,328-point k-mesh for the non-self-consistent bands) on 4 vCPUs (Intel Xeon).", "Together these used 66 vCPU-minutes."]}}